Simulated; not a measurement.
{"formula": "MgCoSn", "space_group": "P4/nmm", "property": "plasma frequency and Fermi velocity", "method": {"name": "r²SCAN", "program": "The DFT code and BoltzTraP2 26.3.1", "known_error": "In our tests on 28 metals, its plasma frequencies missed the measured ones by 13% in the median and were mostly too high, most of all in the magnets Fe and FeSn, at 1.7 and 2.6 times the measured."}, "notes": ["BoltzTraP2 interpolated the bands from 392 irreducible k-points. The sums over the Fermi surface are at 300 K, without spin–orbit coupling, averaged over magnetic domains. The plasma frequency is Drude's, unscreened. All electrons are taken to have one mean free path λ, which isn't calculated. Correlations that make electrons heavier are left out.", "These are the figures of the magnetic order that is given, and can change much with that order.", "The remaining notes are on the crystal's structure and ground state.", "r²SCAN puts the magnetic metals Cr, Fe and Co too low in energy beside many of their compounds, so one that has been made can seem unstable, most of all where that element is among its competing phases. r²SCAN puts grey tin, the reference for Sn, about 0.1 eV per atom too far below white tin, the metal (against the real difference in Mehl et al., arXiv:2010.07168). So a metal's formation energy can be about 0.1 eV too high for each Sn atom, as our fit to measured intermetallics also finds, with a wide scatter. That changes its energy above the hull only where elemental Sn is a competing phase.", "r²SCAN can give a metal moments that are too large, or that the real one lacks, and can choose the wrong order."], "caution": "The crystal's structure or ground state is in some doubt; see the notes after the results.", "values": {"plasma_frequency_eV": 2.83, "rms_fermi_velocity_1e5_m_per_s": 3.83, "resistivity_times_mean_free_path_1e-16_ohm_m2": 24.9, "lowest_plasma_frequency_eV": 2.15, "highest_plasma_frequency_eV": 3.12, "resistivity_times_mean_free_path_along_best_axis_1e-16_ohm_m2": 21.3, "resistivity_times_mean_free_path_along_worst_axis_1e-16_ohm_m2": 37.5}, "structure": {"origin_choice": 2, "cell": {"a": 4.237, "c": 6.196}, "sites": [["Mg", "2c", 0.25, 0.25, 0.2798], ["Co", "2a", 0.75, 0.25, 0], ["Sn", "2c", 0.25, 0.25, 0.7608]], "relaxed_in": "r²SCAN", "starting_structure": "a calculated one from the Alexandria database"}, "ground_state": {"method": "r²SCAN", "program": "dft", "energy_above_hull_meV_per_atom": 85, "magnetic_order": "antiferromagnetic"}, "notes_on_the_results": {"notes": ["The plasma frequency is 3.12 eV in the ab plane and 2.15 along c, with a root mean square of 2.83. On their own k-mesh, these sums have 0.39 states per eV and atom at the Fermi level.", "The resistivity times λ is 21.3 × 10⁻¹⁶ Ω m² in the ab plane and 37.5 along c, with a harmonic mean of 24.9.", "The remaining notes are on the crystal's structure and ground state.", "In its magnetic order, a distortion strains the crystal by up to 1.0%, which is averaged out in the structure that is given."]}, "run_times": {"this_property": ["r²SCAN single point with band energies, 5 runs (12 atoms, 400 k-points, spin-polarised): from 19 s (bands at 65 k-points) to 57 s (bands at 320 k-points) on 16 vCPUs (AMD EPYC), summing to 3.0 min.", "BoltzTraP2, band interpolation and Boltzmann transport, 3 runs (12 atoms, 12 bands): from 5 s (65 irreducible k-points) to 6 s (392 irreducible k-points) on 4 vCPUs (AMD EPYC), summing to 16 s.", "Together these used 50 vCPU-minutes."]}}